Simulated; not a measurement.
{"formula": "AgCdCl6", "space_group": "P-1", "property": "magnetic ordering temperature, exchange couplings and magnons", "method": {"name": "r²SCAN+rVV10 fit to collinear orders' energies, with a classical Monte Carlo", "program": "The DFT code and UppASD 6.0.2", "known_error": "Our tests had too few crystals with such spins to give its error."}, "notes": ["The couplings are from the energies of collinear orders, with the relaxed crystal held. 18 runs were made, in cells of up to 32 atoms. The k-meshes have 24 to 48 points.", "The Curie–Weiss temperature is much rougher than an ordering temperature, and can have the wrong sign where couplings compete.", "A coupling's neighbours are the number of such pairs that an atom of its first site has, on average.", "With the same couplings, quantum spins S would have mean-field and Curie–Weiss temperatures (S + 1)/S times as large as these classical ones.", "The remaining notes are on the crystal's structure and ground state.", "Without a U, the gap in r²SCAN+rVV10 of a compound with moments on an open d shell can be several times too narrow.", "r²SCAN+rVV10 can choose the wrong magnetic order, or give one to a crystal that really has none."], "caution": "Some of these results are doubtful; see the notes after them.", "values": {"neel_temperature_K": 6.4, "mean_field_temperature_K": 20, "curie_weiss_temperature_K": -18, "model_keeps_the_order": true, "magnon_bandwidth_meV": 11, "fastest_magnon_speed_km_per_s": 10, "mean_spins_with_what_they_induce_μB": {"Ag": 1.0}, "chief_couplings": [{"pair": "Ag–Ag", "distance_Å": 3.89, "neighbours": 2, "spins": "opposed", "J_meV": -0.27}, {"pair": "Ag–Ag", "distance_Å": 6.52, "neighbours": 2, "spins": "parallel", "J_meV": 0.14}, {"pair": "Ag–Ag", "distance_Å": 7.39, "neighbours": 2, "spins": "opposed", "J_meV": -2.14}]}, "structure": {"cell": {"a": 3.887, "b": 6.517, "c": 8.807, "alpha": 103.73, "beta": 90.56, "gamma": 93.42}, "sites": [["Ag", "1a", 0, 0, 0], ["Cd", "1e", 0.5, 0.5, 0], ["Cl", "2i", 0.0033, 0.6316, 0.8389], ["Cl", "2i", 0.4143, 0.1204, 0.8248], ["Cl", "2i", 0.4543, 0.3569, 0.5199]], "relaxed_in": "r²SCAN+rVV10", "starting_structure": "a calculated one from the Alexandria database"}, "ground_state": {"method": "r²SCAN+rVV10", "program": "dft", "energy_above_hull_meV_per_atom": 36, "magnetic_order": "antiferromagnetic"}, "notes_on_the_results": {"notes": ["They are fitted to E = −Σ J e·e over pairs of unit vectors, so a positive J favours parallel spins. There are 6 couplings, out to 8.8 Å, which take in those of longer bonds. Of the couplings, 3 are too small to tell from none, and taken as none. The fit misses the energies by 0.16 meV per spin, where those energies span 5.1 meV per spin. So large a misfit could hide weak couplings that matter, so the results are rough. Divalent silver is like divalent copper, for which KCuF₃ came out over four times too warm, and it has hardly been tested here.", "All of one atom's couplings add up to: Ag +5.09 meV. In such a sum each counts as positive where it favours this order. In the model, parallel spins lie 4.8 meV per spin above this order, with the structure held.", "In the model this order is stable against every small turn, so no spiral, canting or other order lies lower.", "In one direction its order has next to no stiffness, since its layers or chains are hardly coupled or since couplings cancel, and a lone layer or chain of such spins never quite orders. So the Monte Carlo's figure is only an estimate: the temperature at which the order spreads across the finite sample that was simulated, or across one of its layers. Whether and where the real crystal orders would depend on its anisotropy and on quantum fluctuations, which are left out.", "The magnons are from linear spin-wave theory without anisotropy. The long waves' speed in the slowest direction couldn't be settled."]}, "run_times": {"this_property": ["r²SCAN+rVV10 single point, 18 runs (spin-polarised): from 6 s (16 atoms, 48 k-points) to 39 s (32 atoms, 24 k-points) on 16 vCPUs, summing to 5.9 min.", "UppASD, classical Heisenberg Monte Carlo temperature scan with the model's ground state and spin waves (2 spins and 6 couplings per cell, supercells of some thousands of spins): 22 s on 16 vCPUs (AMD EPYC).", "Together these used 1.7 vCPU-hours."]}}